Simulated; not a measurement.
{"fragment": "CH3O", "formula": "CH3O", "face": "δ-Ni₂Si(100)", "about": "Part of a network of reactions for the thermal atomic layer deposition of Ni2Si on itself. The slab was cut from the crystal at rev-vdW-DF2's lattice (a = 5.016, b = 3.715, c = 7.040 Å), and is 6.9 Å thick, with its lowest 44% of atoms held and Ni outermost. In rev-vdW-DF2 it had the lowest surface energy, by only 1 to 3%, of 57 endings of 9 low-index faces that aren't polar, each in its smallest cell, at chemical potentials midway between those of the film's equilibria with its two neighbouring solids. In rev-vdW-DF2's tests of this slab with Cl, CO and an adatom, a finer k-mesh than the energies' moved an energy of adsorption by up to 0.007 eV (0.5%), a wider cell (where the site was the same) by 0.009 eV (0.7%), and more held layers by 0.07 eV (5.0%), where the percentages are of those energies' mean size. The film is taken to be this form of the crystal, though it may grow in another, or be amorphous.", "method": "Plane-wave PAW DFT. rev-vdW-DF2 made the structures and vibrations, from starts that learned potentials proposed, and r²SCAN+rVV10, optB88-vdW and RPBE are single points on those structures. optB88-vdW is close kin to rev-vdW-DF2, so their agreement shows little, and RPBE has no dispersion, so it binds large fragments too weakly. A star marks what is adsorbed. Each fragment is alone in its cell on a clean face, where a film that grows is crowded and rough. Energies are electronic, with no zero-point energy unless they say so. The slab is Ni48Si24, with its lowest 32 atoms held, in a cell of 1.05 nm² by 22.5 Å, with a dipole correction. Its k-mesh is 2×2 shifted for structures and 3×3 for energies, which are extrapolated from a Gaussian smearing of 0.2 eV. Each energy had a search for lower electronic states. rev-vdW-DF2's also tested for a magnet, and the other methods have spin only where it found one. Free molecules and solids were relaxed in rev-vdW-DF2 too, in cells and meshes of their own, and each method has one cutoff for them and the slab. Atoms count as bonded within 1.22 times the sum of their covalent radii plus 0.1 Å, and hollows of different stacking aren't told apart. Wavenumbers are with the slab held still, so by the reduced mass the stretch of a bond to one of its atoms is too low, by up to about half where that atom is much the lighter.", "search": "The learned potential PET-MAD relaxed 40 starts, which were made by docking it at random sites. It then tried 16 changes to the lowest. Another learned potential relaxed 96 more starts. DFT relaxed 2 of the proposed structures.", "known_errors": ["Against 9 binding energies of H, O and small molecules on Ru, Rh and Ir, derived from measurements, the mean absolute error was 0.33 eV (29% of the mean size) in rev-vdW-DF2, 0.49 (43%) in r²SCAN+rVV10, 0.33 (29%) in optB88-vdW and 0.29 (25%) in RPBE. In rev-vdW-DF2, all of them were too strong. RPBE's error is mostly that of NH₃ and two alkanes, which it binds too weakly or not at all. In rev-vdW-DF2, 7 differences between them of over 0.2 eV (0.61 on average) were 25% off, and 100% had the right sign. So rev-vdW-DF2 missed our pass mark (0.2 eV and 25%, with differences under 50% off and 85% right in sign). Trends between faces are barely tested. No measured case had a halogen, a precursor or a large ligand, or was on Mo or a compound.", "A random 75 early fragments were searched again, about three times as hard and from another seed. In rev-vdW-DF2 that found a state over 0.1 eV lower (3% of a mean formation energy) in 6 of them, by at most 0.8 eV. The larger ones among them had had about 50 to 65 starts on PET-MAD, where later ones have 112."], "first_starts_that_became_something_else_on_PET-MAD": {"HCHO* + H*": 1}, "formation_energy_eV": {"reaction": "CH4(g) + H2O(g) → CH3O* + 1.5 H2(g)", "rev-vdW-DF2": 0.33, "r²SCAN+rVV10": 0.31, "optB88-vdW": 0.23, "RPBE": 1.06, "range": "0.83 eV, 172% of their mean size (0.10 eV without RPBE)", "signs": "agree"}, "in_rev-vdW-DF2": {"bonded": "O to 1 Ni and 1 Si", "bonds_to_the_slab_Å": {"O5–Si(s)": [1.74], "O5–Ni(s)": [2.03]}, "own_bonds_Å": {"C1–H2": 1.1, "C1–H3": 1.1, "C1–H4": 1.1, "C1–O5": 1.44}, "bader_charge_e": -0.75, "bader_charges_e": {"C1": 0.45, "H2": 0.02, "H3": 0.03, "H4": 0.03, "O5": -1.29}, "work_function_eV": {"clean": 4.95, "with_it": 4.55}, "d_band_centre_of_the_bonded_atoms_when_clean_eV": -1.33, "largest_move_of_a_slab_atom_Å": 0.11, "wavenumbers_cm-1": "94 113 116 220 291 447 972 1124 1141 1408 1429 1437 2917 2997 3035", "structure_Å": "C1 0.00 0.00 2.08; H2 0.87 -0.61 1.80; H3 0.23 0.59 2.98; H4 -0.86 -0.65 2.28; O5 -0.34 0.93 1.03; Si(s) -0.71 0.50 -0.62; Ni(s) 0.92 2.20 0.07"}, "run_times": ["a search for a fragment's poses with the learned potential PET-MAD (77 atoms): 270 s on 16 vCPUs (AMD EPYC).", "relaxations with a learned potential, and not DFT (77 atoms): 17 s on one shared H100.", "rev-vdW-DF2 relaxation of a slab, 3 runs (72 to 77 atoms): 23 to 129 s each on 16 vCPUs (AMD EPYC).", "rev-vdW-DF2 single point on a slab, with a search for lower electronic states, 3 runs (72 to 77 atoms): 21 to 531 s each on 16 vCPUs (AMD EPYC).", "r²SCAN+rVV10 single point on a slab, with a search for lower electronic states, 2 runs (72 to 77 atoms): 89 to 176 s each on 16 vCPUs (AMD EPYC).", "optB88-vdW single point on a slab, with a search for lower electronic states, 2 runs (72 to 77 atoms): 32 to 78 s each on 16 vCPUs (AMD EPYC).", "RPBE single point on a slab, with a search for lower electronic states, 2 runs (72 to 77 atoms): 26 to 47 s each on 16 vCPUs (AMD EPYC).", "rev-vdW-DF2 force constants of an adsorbate by finite differences in the DFT code (77 atoms): 688 s on 16 vCPUs (AMD EPYC)."]}